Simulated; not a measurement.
{"property": "core-level binding energies and their shifts (XPS)", "surface": "hydroxylated monoclinic HfO₂(-111), with 2.3 terminal OH and 2.3 bridging OH per nm²", "species": "COS (carbonyl sulfide), adsorbed whole. Its O is bonded to 1 Hf of the surface; its C is bonded to 1 O of the surface; its S is bonded to 1 Hf of the surface.", "structure_from": "r²SCAN+rVV10 in our DFT code relaxed it, after a search with a learned potential. It's a structure in which the adsorbate stays whole, but not the lowest. In that functional it lies at -0.77 eV from the clean slab and the free adsorbate.", "series": ["Core levels after adsorption of COS on hydroxylated crystalline oxides, changing the oxide", "Core levels after adsorption of COS on the metals, nitrides and oxides that meet in selective deposition, changing the surface", "Core levels after adsorption of COS on monoclinic HfO₂(-111), changing how the surface is ended"], "slab": "The slab was cut from the bulk crystal, with 3 trilayers, of which the lowest is held. Water was split on it, at places that were sought with the learned potential PET-MAD and ranked in r²SCAN+rVV10. Its back has the same ending, which is held too. Here its cell has 12 H, 79 O, 36 Hf, C and S in all, on 1.31 nm², which makes 0.76 of the added species per nm². A terminal OH can lean over to bridge two Hf at almost no change of energy, so an adsorbate can move it. On the like face of ZrO₂ every OH is bridging.", "definition": "A binding energy is the energy that takes one electron out of that atom's core shell, with the other electrons relaxed and the nuclei held, as in the main line of an X-ray photoelectron spectrum (XPS). It counts from the clean face's vacuum level, with the substrate's own lines held where they are on the clean face, as spectra are aligned in practice. A measured spectrum counts from the sample's Fermi level, and so lies several eV lower, so it's the distances between the lines here, the substrate's included, that compare with one. A shift is this line less the other, so that a positive one is a higher binding energy. Its initial-state part is the change in the depth of the shell's Kohn–Sham level without a hole, and its final-state part is the rest, which is negative where the hole is better screened. Satellites, multiplets and vibrations are left out.", "method": "Plane-wave PAW DFT in VASP 6.6.1, in r²SCAN, HSE06 and PBEsol, all on that one structure, with a cutoff of 450 eV, real-space projectors, Gaussian smearing of 0.05 eV, the Γ point, and the Coulomb kernel cut off across the vacuum. The PAW files are H, O, Hf_sv_GW, C and S_GW. Each energy is the difference of two self-consistent total energies, with and without the hole (ΔSCF). The hole is spherical and has no spin, and the rest of the core is frozen. The runs have no spin. The electron leaves the slab. Our own classical correction turns the thin slab, with a hole in every cell, into a thick solid with one hole. It treats the hole as a charge in a layered dielectric (after Komsa and Pasquarello, Phys. Rev. Lett. 110, 095505, 2013), whose permittivity is the slab's own answer to a field in r²SCAN. With a hole the bands' fillings are held, with few or no empty bands, so VASP's warnings of too few bands and of their order are expected. The energy is minimised until a step gains under 3 meV, or for at most 16 steps (twice, if those still gain over 30), in PBEsol from the ground state's orbitals, and then in each other functional from the last one's. That aims at the state which grows out of the ground state, though where the hole pulls an empty level down, electrons can drift into it. Charges are Bader's, from critic2, and count the hole's own. They're only a rough guide to a shift, since a hole makes its atom's basin swell, and the border between two atoms of one element moves easily. So a species' gain of Bader electrons overstates what the hole draws from the slab, most of all where its atom is bonded to the surface. A bond here is a distance within about 0.4 Å of the sum of two covalent radii.", "scale": "The calculation gives only differences, so each functional is made to match one measured line of each element, which no shift depends on: S 2p3/2 at 170.2 eV in H2S gas (as given by Jolly, 1980); O 1s at 539.9 eV in H2O gas (as given by Ozaki et al., 2016); C 1s at 290.84 eV in CH4 gas (as given by Wang and Chong, 2025); Hf 4f7/2 at 14.2 eV from the Fermi level in hafnium (as given by the X-Ray Data Booklet), with HSE06 made to match r²SCAN on HfCl4 gas instead. ", "known_errors": "Our lab check was on OH, water and small molecules on oxides, half of them on TiO₂. r²SCAN missed 14 measured shifts between two lines of one element in one sample by 0.30 eV on average, or 11% of their mean size (HSE06 by 0.31 eV and PBEsol by 0.29 eV), and by 1.1 at most, and had the right sign in 14 of the 14 of 0.2 eV or more. It missed 4 distances between lines of unlike elements by 0.34 eV on average, or 0.16% (HSE06 by 0.26 eV and PBEsol by 0.53 eV), and by 0.5 at most. That met our own marks. It had no case like this one, with such a species on this sort of substrate, so these values' errors may be larger. A transition metal's own line in a compound is less sure: r²SCAN missed 6 measured shifts of Ti, Cr, Fe and Co between gases by 0.45 eV on average, or 18% (HSE06 by 0.30 eV). The scale of Hf is set in a metallic crystal, and carries over to other materials less well. On such scales r²SCAN's binding energies of gases were off from measurements by -0.1 to +0.1 eV for Sn, -1.2 to -0.3 eV for Ti, -1.1 to -0.3 eV for Cr, +0.3 to +0.4 eV for Fe and +0.2 to +0.9 eV for Co (at most 0.3%), and no other element was tested. A distance between such a line and another element's has that error too, and shifts between like compounds should be surer. On the molecules by which we chose the PAW files, r²SCAN's shifts differed on average from those of all-electron PySCF, whose whole core relaxes, by 0.29 eV for S (6%; 6 molecules; 0.05 eV in the final-state part alone), 0.03 eV for O (2%; 8 molecules; 0.05 eV in the final-state part alone), 0.05 eV for C (1%; 10 molecules; 0.03 eV in the final-state part alone) and 0.04 eV for Hf (2%; 3 molecules; 0.25 eV in the final-state part alone). In tests on a few insulators and semiconductors, a line moved by 0.03 eV on average and 0.16 at most with the holes twice as far apart, at the same coverage (21 holes, in PBEsol); by 0.03 eV on average and 0.10 at most with a thicker slab (9 holes, in PBEsol); by 0.01 eV on average and 0.08 at most with a finer k-mesh (15 holes, in PBEsol); by 0.03 eV on average and 0.13 at most with a cutoff of 600 eV and exact projectors (9 holes, in r²SCAN). Between our thin slabs of one compound, the distance of the substrate's own lines from each other varies by up to about 0.4 eV (0.7 in SrTiO₃). No shift of a surface species from a free molecule was checked against measurements, and such a one also has the error of the face's vacuum level. The lines are for this coverage, and include the field of the species in the other cells. In three PBEsol tests outside metals, a quarter of the coverage moved a line by 0.14 to 0.37 eV, or 14 to 27% of the species' change to the vacuum level. A line also depends on its structure: bonds 0.02 Å shorter moved one molecule's Hf 4f by 0.22 eV.", "substrate": {"about": "Its own lines are of a hole on one atom near the clean slab's middle, which is only 5 Å under its outermost atoms, moved by their initial-state shifts to the mean of that element's atoms there.", "binding_energy_eV": {"Hf 4f7/2": {"r²SCAN": 21.33, "HSE06": 21.31, "PBEsol": 20.97}, "O 1s": {"r²SCAN": 535.2, "HSE06": 535.2, "PBEsol": 535.35}}, "standard_deviation_of_those_atoms'_levels_in_r²SCAN_eV": {"Hf": 0.05, "O": 0.21}, "electronic_permittivity_in_the_slab's_middle_in_r²SCAN": 4.5, "change_of_the_vacuum_level_from_the_clean_face's_in_r²SCAN_eV": 0.42}, "lines": [{"line": "S 2p3/2", "atom": "S1", "which_is": "S in COS, bonded to C, and to Hf of the surface", "atoms_like_it_with_itself": 1, "bond_lengths_ang": {"C": [1.68], "surface Hf": [2.78]}, "height_over_the_clean_face's_outermost_heavy_atom_ang": 1.1, "binding_energy_eV": {"r²SCAN": 167.21, "HSE06": 167.25, "PBEsol": 167.27}, "shifts": [{"from": "free COS's S bonded to C", "eV": {"r²SCAN": -3.47, "HSE06": -3.42, "PBEsol": -3.43}, "initial-state_part_in_r²SCAN_eV": -1.31, "final-state_part_in_r²SCAN_eV": -2.16}], "in_r²SCAN": {"bader_charge_without_and_with_the_hole_e": [-0.04, -0.01], "species'_gain_of_bader_electrons_with_the_hole": 0.33, "correction_for_the_hole's_images_already_included_eV": 2.55}}, {"line": "O 1s", "atom": "O2", "which_is": "O in COS, bonded to C, and to Hf of the surface", "atoms_like_it_with_itself": 1, "bond_lengths_ang": {"C": [1.25], "surface Hf": [2.27]}, "height_over_the_clean_face's_outermost_heavy_atom_ang": 0.4, "binding_energy_eV": {"r²SCAN": 537.0, "HSE06": 536.99, "PBEsol": 537.02}, "shifts": [{"from": "the substrate's own line", "eV": {"r²SCAN": 1.8, "HSE06": 1.8, "PBEsol": 1.67}, "initial-state_part_in_r²SCAN_eV": 1.0, "final-state_part_in_r²SCAN_eV": 0.8}, {"from": "free COS's O bonded to C", "eV": {"r²SCAN": -3.43, "HSE06": -3.4, "PBEsol": -3.4}, "initial-state_part_in_r²SCAN_eV": -1.56, "final-state_part_in_r²SCAN_eV": -1.87}], "in_r²SCAN": {"bader_charge_without_and_with_the_hole_e": [-1.22, -0.71], "species'_gain_of_bader_electrons_with_the_hole": 0.31, "correction_for_the_hole's_images_already_included_eV": 2.5}}, {"line": "C 1s", "atom": "C3", "which_is": "C in COS, bonded to O and S, and to O of the surface", "atoms_like_it_with_itself": 1, "bond_lengths_ang": {"O": [1.25], "S": [1.68], "surface O": [1.37]}, "height_over_the_clean_face's_outermost_heavy_atom_ang": 0.2, "doubt": "Its energy was slow to settle, probably as electrons drifted into a level that the hole pulls down. So every functional's value may include some or all of that transfer, and a measured line may be split, or lie higher. ", "binding_energy_eV": {"r²SCAN": 293.83, "HSE06": 294.12, "PBEsol": 293.65}, "shifts": [{"from": "free COS's C bonded to O and S", "eV": {"r²SCAN": -1.57, "HSE06": -1.56, "PBEsol": -1.58}, "initial-state_part_in_r²SCAN_eV": 0.55, "final-state_part_in_r²SCAN_eV": -2.12}], "in_r²SCAN": {"bader_charge_without_and_with_the_hole_e": [1.14, 0.17], "species'_gain_of_bader_electrons_with_the_hole": 0.76, "correction_for_the_hole's_images_already_included_eV": 2.5}}, {"line": "Hf 4f7/2", "atom": "Hf4", "which_is": "surface Hf bonded to 6 O, and to O of the species", "atoms_like_it_with_itself": 1, "bond_lengths_ang": {"O": [2.03, 2.04, 2.09, 2.16, 2.25, 2.39], "species O": [2.27]}, "height_over_the_clean_face's_outermost_heavy_atom_ang": -1.8, "binding_energy_eV": {"r²SCAN": 21.6, "HSE06": 21.62, "PBEsol": 21.22}, "shifts": [{"from": "the substrate's own line", "eV": {"r²SCAN": 0.27, "HSE06": 0.31, "PBEsol": 0.25}, "initial-state_part_in_r²SCAN_eV": 0.22, "final-state_part_in_r²SCAN_eV": 0.05}], "in_r²SCAN": {"bader_charge_without_and_with_the_hole_e": [2.65, 2.78], "correction_for_the_hole's_images_already_included_eV": 2.28}}, {"line": "O 1s", "atom": "O5", "which_is": "surface O bonded to 3 Hf, and to C of the species", "atoms_like_it_with_itself": 1, "bond_lengths_ang": {"Hf": [2.16, 2.35, 2.39], "species C": [1.37]}, "height_over_the_clean_face's_outermost_heavy_atom_ang": -1.0, "binding_energy_eV": {"r²SCAN": 537.42, "HSE06": 537.46, "PBEsol": 537.46}, "shifts": [{"from": "the substrate's own line", "eV": {"r²SCAN": 2.21, "HSE06": 2.26, "PBEsol": 2.12}, "initial-state_part_in_r²SCAN_eV": 1.69, "final-state_part_in_r²SCAN_eV": 0.52}], "in_r²SCAN": {"bader_charge_without_and_with_the_hole_e": [-1.3, -0.79], "correction_for_the_hole's_images_already_included_eV": 2.4}}, {"line": "Hf 4f7/2", "atom": "Hf6", "which_is": "surface Hf bonded to 6 O, and to S of the species", "atoms_like_it_with_itself": 1, "bond_lengths_ang": {"O": [2.02, 2.09, 2.11, 2.12, 2.17, 2.35], "species S": [2.78]}, "height_over_the_clean_face's_outermost_heavy_atom_ang": -1.6, "binding_energy_eV": {"r²SCAN": 21.49, "HSE06": 21.49, "PBEsol": 21.11}, "shifts": [{"from": "the substrate's own line", "eV": {"r²SCAN": 0.16, "HSE06": 0.18, "PBEsol": 0.14}, "initial-state_part_in_r²SCAN_eV": 0.12, "final-state_part_in_r²SCAN_eV": 0.04}], "in_r²SCAN": {"bader_charge_without_and_with_the_hole_e": [2.62, 2.72], "correction_for_the_hole's_images_already_included_eV": 2.32}}], "agreement_of_the_functionals": {"shifts_whose_sign_they_agree_on": 7, "shifts_whose_sign_they_disagree_on": 0, "their_mean_span": "0.07 eV, or 4% of the shifts' mean size"}, "clean_face's_top_atoms'_binding_energies_in_r²SCAN_eV": ["O bonded to H and Hf, 0.0 Å deep: 535.96", "Hf bonded to 7 O, 1.9 Å deep: 21.28", "Hf bonded to 7 O, 2.2 Å deep: 21.59", "O bonded to H and 2 Hf, 0.6 Å deep: 536.22", "O bonded to 3 Hf, 1.3 Å deep: 534.75", "O bonded to 3 Hf, 1.2 Å deep: 535.15", "Hf bonded to 6 O, 1.9 Å deep: 21.52", "O bonded to 4 Hf, 2.8 Å deep: 535.51", "O bonded to 3 Hf, 2.0 Å deep: 534.75", "O bonded to 3 Hf, 1.7 Å deep: 535.11", "O bonded to 3 Hf, 3.2 Å deep: 535.19"], "structure": {"about": "In Å, with z along the outward normal. The atoms with lines are numbered, and the rest of the species and the slab's nearest atoms follow.", "cell_ang": [[11.87, 0.0, 0.0], [-4.945, 11.033, 0.0], [0.0, 0.0, 22.0]], "atoms": ["S1 0.00 0.00 0.00", "O2 0.32 2.57 -0.72", "C3 -0.17 1.43 -0.88", "Hf4 0.65 2.99 -2.92", "O5 -0.76 1.25 -2.10", "Hf6 0.48 -0.66 -2.66", "O 1.45 -1.54 -4.20", "O 2.63 3.45 -2.82", "O 0.67 2.67 -4.94", "O 1.61 1.06 -2.97", "O 0.18 4.97 -2.44", "O -0.49 -2.52 -2.44", "O 2.24 -1.40 -1.73", "Hf -2.52 1.34 -3.36", "O -1.32 -0.45 -3.85", "O -1.45 3.28 -3.69", "H -1.38 4.48 -0.57", "H 2.70 -0.65 -1.26", "O -3.49 2.37 -1.73", "H -2.97 3.14 -1.35", "O -2.17 4.59 -1.11", "Hf 3.21 -2.37 -3.33", "Hf 3.66 1.55 -2.99", "O -3.67 -0.25 -2.83", "Hf -2.55 -2.09 -3.01", "H -2.12 -2.59 -0.49", "Hf -1.11 3.44 -5.80", "Hf -1.91 5.25 -3.02", "O 2.11 5.87 -4.25", "O 3.43 0.96 -1.08"]}, "run_times": ["the ground state of a slab in VASP, in PBEsol and then r²SCAN and then HSE06, with its answer to a field (129 atoms): 3,411 s on 16 vCPUs (Intel Xeon).", "a core hole of a slab in VASP, in PBEsol and then r²SCAN and then HSE06, 6 runs (129 atoms): 1,647 to 2,776 s each on 16 vCPUs (AMD EPYC, Intel Xeon)."]}